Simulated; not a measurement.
{"subject": "Diffusion of one Ta adatom on monolayer h-BN under 3% of biaxial tension", "series": ["Adatoms on monolayer h-BN under 3% of biaxial tension, in which the adatom changes", "Ta adatoms on monolayer h-BN, under strain, in which the biaxial strain changes"], "substrate": "The cell has B₂₅N₂₅ and one adatom, in 12.87 × 12.87 Å at 60°, and is 15.5 Å high. The sheet is free-standing, with no atom held, and its unstrained r²SCAN+rVV10 lattice constant is 2.499 Å. The clean slab was relaxed in each semilocal method, also from one random shake, which found nothing lower by over 0.02 eV.", "method": {"r²SCAN+rVV10": "Plane-wave PAW in the DFT code, with a cutoff of 510 eV (the middle of a smooth one), 2 × 2 k-points centred on Γ, Gaussian smearing of 0.01 eV extrapolated to zero, and a dipole correction. Spin is collinear, with a free moment. Each site and saddle is converged to 0.03 eV/Å on DFT's own forces, and each saddle's DFT curvature along its path is negative or nearly zero, unless a doubt says otherwise. Forces had an SCF tolerance of 1e-6 eV an atom, which is looser than the default. Each energy had the default, and the program's search for lower electronic states.", "rev-vdW-DF2": "Converged in the same way at its own lattice constant (+0.4%), with a cutoff of 510 eV. r²SCAN+rVV10's points didn't give its barriers, so it had a search of its own, from those paths.", "PBEsol": "Converged in the same way at its own lattice constant (+0.2%), with a cutoff of 510 eV. r²SCAN+rVV10's points didn't give its barriers, so it had a search of its own, from those paths.", "HSE06+D3(BJ)": "Single points on r²SCAN+rVV10's structures, at 510 eV, with the search for lower electronic states. D3 has its published weights, under which its coefficients can jump along a path, so the barriers are HSE06's without it. Only each route's highest saddle was repeated.", "search": "The learned potential PET-MAD-S v1.6.0 and then PET-OMat-S v1.0.0, corrected to this case's 83 r²SCAN+rVV10 points, proposed the structures. From 6 unlike places it found 2 sites and traced 2 paths between sites. Exchange with the surface's atoms isn't covered. Every energy here is DFT's, but which sites a saddle joins, and the stability of each point in other directions, rest on that corrected potential.", "left_out": "The energies have no zero-point or thermal part, and no spin–orbit coupling. The cell is neutral, and the surface has no defects but those named."}, "known_errors": ["Against 87 measured barriers on flat faces, mostly of metals, r²SCAN+rVV10's median error is 26% (0.08 eV), more often too high than too low, which misses our mark of 20%. Between cases that share an adatom or a substrate and differ by over 0.1 eV, it has the right order in 169 of 186 pairs, with a mean error of 47% of the mean difference. The measurements have errors too, and those of different laboratories sometimes differ severalfold. Only 9 of them aren't on metals (Ge(001), Si(001), TiO2(110), graphene), and there the median error is 31% (0.09 eV), or 26% in PBEsol.", "Against 26 measured adsorption energies of metal atoms, nearly all on metals, r²SCAN+rVV10's median error is 26% (0.53 eV; always guessing the measured median gives 15%), and it binds too strongly in 21. That misses our mark of 10%.", "A harder search from other starts, begun on another potential, was made for 10 random cases of this sort. It changed 1 of 8 barriers by over 0.03 eV (+0.03 eV), and 1 more had a value in only one of the searches. Rearranged structures are only met by chance, and it met one over 0.1 eV below the usual search's lowest in none of those cases. In one its lowest site was 0.4 eV (15%) higher.", "In 5 random cases on sheets, a wider cell changed barriers by a mean of 0.01 eV (2% of their mean size) and at most 0.02 eV, and adsorption energies by a mean of 0.03 eV (1% of their mean size) and at most 0.08 eV. In 1 case the larger cell gave no barrier."], "meanings": "An adsorption energy is from the clean slab and the free atom, and is negative where the atom binds. A barrier for hopping is the highest saddle on the lowest route that was found from the adatom's lowest site to a copy of it, less that site's energy. A structure counts as rearranged, and not as a site, if an atom of the slab has left its place, or if the adatom lies over 2 Å below where it would touch the slab from above (by covalent radii).", "doubts": ["Some of these results are doubtful; see the notes after them."], "energies_eV": {"barrier for hopping, in the easiest direction": {"rev-vdW-DF2": 0.182, "PBEsol": 0.387}, "adsorption energy": {"r²SCAN+rVV10": -1.014, "rev-vdW-DF2": -0.933, "PBEsol": -1.419, "HSE06+D3(BJ)": -0.824}}, "not_found": ["r²SCAN+rVV10 has no barrier for hopping in the easiest direction, as it didn't converge on a saddle at the top of the path."], "agreement_between_methods": ["The barrier for hopping spans 0.205 eV among these 2 methods, or 72% of their mean size.", "The adsorption energy spans 0.595 eV among these 4 methods, or 57% of their mean size.", "They agree on the sign of each energy that more than one of them gives."], "rates_per_second": {"about": "At 25, 100, 250 and 400 °C, for crossing one copy of that saddle from the site that its barrier counts from, by transition-state theory with no tunnelling or recrossing. The prefactors haven't been checked against measurements, and an error of 0.1 eV in a barrier changes a rate 49-fold at 25 °C and 5.6-fold at 400 °C.", "hopping, in the easiest direction": {"prefactor": "6.2e12, 7.8e12, 1.1e13, 1.4e13 (assumed to be kT/h, so these rates may be tenfold off or more)", "rev-vdW-DF2": "5.2e9, 2.7e10, 1.9e11, 6.1e11", "PBEsol": "1.8e6, 4.6e7, 2.0e9, 1.8e10", "fastest_over_slowest": "2.9e3, 5.9e2, 94, 34"}}, "sites_and_saddles_in_r²SCAN+rVV10": {"lowest site": {"place": "a hexagon's centre", "nearest_neighbours_A": "1 B at 2.22, 2 N at 2.40, 1 N at 2.43, 2 B at 2.49", "height_over_the_clean_slab's_outermost_atom_A": 1.9, "most_displaced_atom_of_the_slab": "B, by 0.23 Å", "adatom's_Bader_charge_e": 0.55, "adatom's_Hirshfeld_moment_muB": 2.51, "cell's_moment_muB": 3.0, "highest_filled_and_lowest_empty_level_at_the_sampled_k_points_from_the_vacuum_eV": {"r²SCAN+rVV10": [-4.12, -2.7], "HSE06+D3(BJ)": [-4.42, -2.46]}, "atoms_around_the_adatom_A": "Ta 0.00 0.00 0.00; B -1.27 0.73 -1.67; N 0.08 1.46 -1.90; N -1.22 -0.80 -1.90; N 1.34 -0.78 -1.87; B 1.37 0.74 -1.94; B 0.05 -1.56 -1.94; N -2.56 1.48 -1.87; B -2.53 -1.53 -1.89; B 0.06 2.96 -1.89; B 2.65 -1.53 -1.87; N 2.66 1.46 -1.94; N 0.06 -3.03 -1.94"}, "other site 1": {"energy_over_the_lowest_site_eV": 0.043, "place": "the site above N", "nearest_neighbours_A": "1 N at 2.26, 2 B at 2.67, 1 B at 2.68", "height_over_the_clean_slab's_outermost_atom_A": 2.25, "most_displaced_atom_of_the_slab": "B, by 0.05 Å", "adatom's_Bader_charge_e": 0.33, "adatom's_Hirshfeld_moment_muB": 4.1, "cell's_moment_muB": 5.0, "highest_filled_and_lowest_empty_level_at_the_sampled_k_points_from_the_vacuum_eV": {"r²SCAN+rVV10": [-3.48, -2.22]}, "atoms_around_the_adatom_A": "Ta 0.00 0.00 0.00; N 0.00 0.00 -2.26; B 1.31 -0.75 -2.21; B -1.31 -0.75 -2.20; B 0.00 1.51 -2.21; N 1.29 -2.24 -2.25; N -1.29 -2.24 -2.25; N 2.59 0.01 -2.25; N -2.59 0.01 -2.25; N 1.30 2.24 -2.25; N -1.30 2.24 -2.25; B 0.00 -2.98 -2.25; B 2.58 1.50 -2.25; B -2.58 1.50 -2.25"}}, "in_the_other_searches": {"rev-vdW-DF2": {"lowest site": {"place": "a hexagon's centre", "nearest_neighbours_A": "1 B at 2.24, 2 N at 2.40, 1 N at 2.42, 2 B at 2.48", "size_of_the_adatom's_moment_muB": 2.44}, "saddle of the easiest hop": {"place": "0.7 Å from a hexagon's centre", "nearest_neighbours_A": "1 N at 2.29, 1 B at 2.41, 1 B at 2.58", "size_of_the_adatom's_moment_muB": 2.43}}, "PBEsol": {"lowest site": {"place": "a hexagon's centre", "nearest_neighbours_A": "1 B at 2.21, 3 N at 2.36, 2 B at 2.42", "size_of_the_adatom's_moment_muB": 2.4}, "saddle of the easiest hop": {"place": "0.6 Å from the site above N", "nearest_neighbours_A": "1 N at 2.21, 1 B at 2.38, 1 B at 2.54", "size_of_the_adatom's_moment_muB": 2.37}}}, "clean_surface": {"band_edges_on_a_Γ_centred_3x3_mesh_from_the_vacuum_eV": {"r²SCAN+rVV10": [-6.15, -1.03], "HSE06+D3(BJ)": [-6.68, -0.94]}, "the_same_at_the_k_points_of_the_adatom's_runs,_which_can_miss_the_edges": {"r²SCAN+rVV10": [-6.32, -0.93], "HSE06+D3(BJ)": [-6.86, -0.94]}}, "free_atom": {"moment_muB": {"r²SCAN+rVV10": 3.0, "rev-vdW-DF2": 3.0, "PBEsol": 3.0, "HSE06+D3(BJ)": 3.0}}, "notes_on_the_results": {"doubts": ["For the other site 1, the program warned in r²SCAN+rVV10 that it couldn't confirm the electronic state as the lowest."]}, "run_times": ["r²SCAN+rVV10 scan of a sheet's lattice constant in the DFT code (2 atoms): 7 s on 8 vCPUs (AMD EPYC).", "r²SCAN+rVV10 relaxation of a clean slab (50 atoms): 43 s on 16 vCPUs (AMD EPYC).", "search for sites and paths on the learned potential PET-MAD-S v1.6.0 (51 atoms): 77 s on 8 vCPUs (AMD EPYC).", "r²SCAN+rVV10 single points that steer the search in the DFT code, 5 runs (51 atoms): 14 to 19 s each on one H100.", "search for sites and paths on the learned potential PET-OMat-S v1.0.0, corrected to the DFT points so far, 15 runs (51 atoms): 75 to 378 s each on 8 vCPUs (AMD EPYC, Intel Xeon).", "r²SCAN+rVV10 points that settle a minimum, and its search for lower states, in the DFT code, 2 runs (51 atoms): 121 to 194 s each on one H100.", "r²SCAN+rVV10 points that settle a saddle, and its search for lower states, in the DFT code, 5 runs (51 atoms): 102 to 313 s each on one H100.", "r²SCAN+rVV10 single point of a clean slab, with the search for lower states, in the DFT code (50 atoms): 9 s on one H100.", "r²SCAN+rVV10 states of a free atom in the DFT code (1 atoms): 64 s on 8 vCPUs (AMD EPYC).", "r²SCAN+rVV10 single point of a clean slab, for its band edges, in the DFT code (50 atoms): 9 s on 32 vCPUs (Intel Xeon).", "rev-vdW-DF2 scan of a sheet's lattice constant in the DFT code (2 atoms): 8 s on 8 vCPUs (AMD EPYC).", "rev-vdW-DF2 relaxation of a clean slab, 2 runs (50 atoms): 9 to 13 s each on one H100.", "rev-vdW-DF2 single point of a clean slab, with the search for lower states, in the DFT code (50 atoms): 10 s on one H100.", "rev-vdW-DF2 states of a free atom in the DFT code (1 atoms): 44 s on 8 vCPUs (AMD EPYC).", "rev-vdW-DF2 points that settle a minimum, and its search for lower states, in the DFT code, 3 runs (51 atoms): 42 to 71 s each on one H100.", "rev-vdW-DF2 single points that steer the search in the DFT code, 3 runs (51 atoms): 12 to 52 s each on one H100.", "rev-vdW-DF2 points that settle a saddle, and its search for lower states, in the DFT code, 2 runs (51 atoms): 63 to 66 s each on one H100.", "PBEsol scan of a sheet's lattice constant in the DFT code (2 atoms): 7 s on 8 vCPUs (AMD EPYC).", "PBEsol relaxation of a clean slab, 2 runs (50 atoms): 8 to 12 s each on one H100.", "PBEsol single point of a clean slab, with the search for lower states, in the DFT code (50 atoms): 9 s on one H100.", "PBEsol states of a free atom in the DFT code (1 atoms): 22 s on 8 vCPUs (AMD EPYC).", "PBEsol points that settle a minimum, and its search for lower states, in the DFT code, 2 runs (51 atoms): 30 to 34 s each on one H100.", "PBEsol single points that steer the search in the DFT code, 2 runs (51 atoms): 14 to 16 s each on one H100.", "PBEsol points that settle a saddle, and its search for lower states, in the DFT code, 5 runs (51 atoms): 35 to 86 s each on one H100.", "HSE06+D3(BJ) single point of a clean slab, with the search for lower states, in the DFT code (50 atoms): 18 s on one H100.", "HSE06+D3(BJ) states of a free atom in the DFT code (1 atoms): 63 s on 8 vCPUs (AMD EPYC).", "HSE06+D3(BJ) single point of a clean slab, for its band edges, in the DFT code (50 atoms): 9 s on one H100.", "HSE06+D3(BJ) single points, with the search for lower states, in the DFT code (51 atoms): 28 s on one H100."]}